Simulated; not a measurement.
{"reaction": "[Cu(OH)₄]⁻ + e⁻ ⇌ [Cu(OH)₄]²⁻", "what": "Reduction of Cu(III) with only water's ligands, at a net charge of −1, to Cu(II), with no proton", "about": "An equilibrium in water at 25 °C and infinite dilution, of the sort that decides what wet etches, cleans and polishes dissolve and keep in solution. A complex here has one central atom, and is given in its lowest form found, with whatever number of bound waters that has. Ions and ligands are crossed to fill series, so many of these species would really precipitate, polymerise or react further, or form too slowly to be seen, and none of that is considered.", "series": ["Reduction of M(III) with only water's ligands, at a net charge of −1, to M(II), with no proton", "Reduction of Cu(III) with only water's ligands, at a net charge of q, to Cu(II), with no proton"], "method": {"solvent": "There are two models of the water, both inside a continuum. The fuller one gives each solute 12 explicit outer waters, beyond any that are bound to its centre. The other has no outer waters. The continuum has no hydrogen bonds, and hydrates small or highly charged ions too weakly, so without outer waters a reaction that neutralises charge is often too favourable by many powers of ten.", "structures": "The learned potential OrbMol-v2, with a cheap continuum and corrections from DFT, searched the number of bound waters, the donors, the protons' places, the shape and the conformation. The lowest forms were then relaxed in B3LYP-D4 by PySCF, in C-PCM water with SMD's radii, with def2-SVP on H to F, def2-TZVP on heavier atoms (less the main groups' f functions), and diffuse functions on N, chalcogens and halogens. They were ranked by their free energy in ωB97M-V, the main method, less 8 kJ/mol for each bound water, which is our estimate of its gain from outer waters. The lowest was given outer waters, as were any close second and any likely form with one or two more bound waters, which may last only among outer ones. The lowest of those was then taken, by that method and the potential's vibrations, or by DFT's own where those were in doubt. It's used in every method. The model with no outer waters uses the form from which that cluster was begun, which needn't be its own lowest. Except under its clusters, a species is described below as it is with no outer waters.", "outer_waters": "The learned potential searched about 250 arrangements of the outer waters on that form, and B3LYP-D4 relaxed the whole of the likeliest cluster in which the solute keeps its protons and ligands. Its vibrations are from one-sided differences of DFT's forces, less the potential's estimate of their anharmonic error. A solute X has the chemical potential of X(H₂O)₁₂, less that of (H₂O)₁₂ at a twelfth of the liquid's concentration. One minimum so stands for the liquid's many arrangements. Bound waters may come off as it relaxes, which leaves more than 12 outer ones, and those further ones are subtracted at water's own chemical potential. The solute's conformation isn't searched again among the waters, so it may keep an inner hydrogen bond that they would really open. A free ligand, or an ion with only water's ligands, usually has the mean of two or three independent searches. Any CCSD(T) value with outer waters is ωB97M-V's, plus what CCSD(T) changes in the reaction without them, in which each proton is for this counted as H₃O⁺ less H₂O. There is none if a species has another form among the waters.", "free_energies": "All methods share the terms for nuclear motion: a rigid rotor with B3LYP-D4's unscaled harmonic vibrations, from differences of its forces, with Grimme's free-rotor entropy for modes under about 100 cm⁻¹. Small imaginary wavenumbers, which waters' nearly free turns often give, count as real. The terms include the spin's multiplicity and the symmetry number, which for a complex and its clusters is that of its donors on the nearest ideal polyhedron, halved if it's chiral and its ligand isn't. A linear complex has the whole molecule's, if that is larger. Other forms, conformers and orbital degeneracy aren't counted. Solutes are at 1 mol/L, and water is the pure liquid.", "stand_ins": "So it searched again, with a closed-shell element standing in for the centre, for the forms and outer waters of [Cu(OH)₄]⁻, and for the forms and outer waters of [Cu(OH)₄]²⁻. DFT relaxed both results with the real element, and the second was taken if it was clearly lower or a new form.", "energies": "Final energies are single points by PySCF, in the def2-TZVPD basis with density fitting, in SMD's continuum of water at 25 °C, with SMD18's radii for Br and I and at least 2 Å for each metal. Elements past Kr have def2's scalar-relativistic core potentials, and there is no other relativity, no spin–orbit coupling and no counterpoise correction. The second continuum is C-PCM, with 1.2 times the van der Waals radii (1.32 Å for H, and at least 2.4 Å for metals) and no surface tensions. The values in a vacuum are on the same structures. There most ions with two or more negative charges don't bind their last electrons, which only the basis holds in. Open shells are unrestricted. Several fillings of the centre's open shell were tried where its levels lie close.", "water": "With outer waters, a water molecule's chemical potential is the step from (H₂O)₁₂ to (H₂O)₁₃, by the means of about 16 searches of each. Without them, it's that of one molecule in the continuum, at 55.34 mol/L.", "protons": "With outer waters, the proton's chemical potential is calculated, as the step from (H₂O)₁₂ to H⁺(H₂O)₁₂. Without them it isn't calculated: its hydration free energy is −1112.5 kJ/mol, which Tissandier and colleagues derived from measurements (as given by Kelly, Cramer and Truhlar, J. Phys. Chem. B 111, 408).", "electrons": "The electron is at the standard hydrogen electrode, with H₂ gas at 1 bar calculated in the same method.", "properties": "Charges, spins and Wiberg's bond orders are of ωB97M-V's orbitals in SMD, in intrinsic atomic orbitals that are built on the free atoms' Hartree–Fock orbitals. The frontier levels are that calculation's too, where the lowest empty one is often a diffuse state, and the dipole is about the centre of mass.", "tests": "Of 464 species that were searched again with twice the starts, 13 came out over 14 kJ/mol lower with outer waters, which is 2.5 powers of ten in a constant, and 13 as much higher. The largest fall was 25 kJ/mol. Of 925 searches of outer waters on ions that had several, 1 ended over 25 kJ/mol above their middle one, or the lower of two. Such a stray is left out, but wouldn't be noticed in a complex with a ligand, which nearly always has only one. In 189 reactions with no outer waters, ωB97M-V/def2-QZVPPD was 2.9 kJ/mol from the main method on average (4.2% of their free energies' mean size). In 189 reactions with no outer waters, ωB97M-V by Psi4 was 0.9 kJ/mol from the main method on average (1.3% of their free energies' mean size).", "runs": "The runs below include those on rival forms, whose warnings needn't apply to the forms that are used."}, "results": [{"model": "with 12 outer waters", "equation": "[Cu(OH)₄]⁻ + e⁻ ⇌ [Cu(OH)₄]²⁻", "known_error": "Against 76 potentials that were measured, or follow from measured constants, ωB97M-V's values with 12 outer waters were 0.20 V off on average (34% of their mean size), with a mean error of +0.12. The other methods' average misses were: PBE0-D3(BJ) 0.19, r²SCAN-D4 0.31, CCSD(T) 0.08 (on 12). Between like-charged cases that differ only in the ion or the ligand, the 104 changes were off by 35% of their measured mean size, and 96% of the 83 of 0.2 V or more had the right sign. Within one oxidation state, the 46 changes were off by 14% of their measured mean size, and 100% of the 35 of 0.2 V or more had the right sign. The check of ωB97M-V, whose marks were 0.3 V, 50% and 85%, was passed. For the 4 with this case's charges, the mean error was +0.44. For the 47 with only water's ligands, the mean error was +0.14, with a standard deviation of 0.27. Too few have this ion to give an error for those.", "scatter": "Independent searches of one solute's outer waters scatter by about 6 kJ/mol, which here is a standard deviation of about 0.05 in the value.", "standard potential against the hydrogen electrode, in V": {"ωB97M-V": 1.34, "PBE0-D3(BJ)": 1.25, "r²SCAN-D4": 0.67}, "agreement": "The 3 methods agree in sign, and span 0.67, or 50% of ωB97M-V's value. They share the structures and the model of the water, whose errors aren't in that spread."}, {"model": "with no outer waters", "equation": "[Cu(OH)₄]⁻ + e⁻ ⇌ [Cu(OH)₄]²⁻", "known_error": "Against 76 potentials that were measured, or follow from measured constants, ωB97M-V's values with no outer waters were 0.47 V off on average (83% of their mean size), with a mean error of +0.43. The other methods' average misses were: PBE0-D3(BJ) 0.36, r²SCAN-D4 0.27, LC-ωPBE-D3(BJ) 0.44, CCSD(T) 0.29 (on 12). Between like-charged cases that differ only in the ion or the ligand, the 104 changes were off by 29% of their measured mean size, and 99% of the 83 of 0.2 V or more had the right sign. Within one oxidation state, the 46 changes were off by 18% of their measured mean size, and 100% of the 35 of 0.2 V or more had the right sign. The check of ωB97M-V, whose marks were 0.3 V, 50% and 85%, was missed. For the 4 with this case's charges, the mean error was +0.18. For the 47 with only water's ligands, the mean error was +0.43, with a standard deviation of 0.37. Too few have this ion to give an error for those.", "standard potential against the hydrogen electrode, in V": {"ωB97M-V": 0.75, "PBE0-D3(BJ)": 0.39, "r²SCAN-D4": -0.17, "LC-ωPBE-D3(BJ)": 0.49}, "agreement": "The 4 methods differ in sign, and span 0.92, or 123% of ωB97M-V's value. They share the structures and the model of the water, whose errors aren't in that spread.", "in_another_continuum": {"ωB97M-V in C-PCM": 0.32}}], "free_energy's_parts_kJ_per_mol, with H₂ as the reductant": {"ωB97M-V energy in a vacuum": 1748.9, "ωB97M-V SMD solvation": -674.8, "the protons' cited hydration": -1112.5, "B3LYP-D4 nuclear motion, with spin and symmetry": -33.8, "total with no outer waters": -72.2, "ωB97M-V change to the model with outer waters": -57.1, "total with 12 outer waters": -129.3}, "species": [{"species": "[Cu(OH)₄]⁻", "spin": "singlet", "spins_tried": ["singlet", "triplet"], "coordination_number": 4, "shape": "square planar", "bonds_to_the_centre": [{"donor": "OH", "B3LYP-D4_lengths_Å": [1.836, 1.836, 1.837, 1.837], "ωB97M-V_bond_orders": [0.38, 0.38, 0.38, 0.38]}], "ωB97M-V_charges_e": {"Cu": 1.54, "OH, on average": -0.64}, "most_positive_proton": {"on": "O", "ωB97M-V_charge_e": 0.384, "B3LYP-D4_bond_length_Å": 0.97}, "ωB97M-V_levels_eV": {"highest filled": -10.321, "lowest empty": -1.123}, "ωB97M-V_dipole_D": 0.07, "ωB97M-V_SMD_solvation_energy_kJ_per_mol": -277.8, "B3LYP-D4_zero_point_energy_kJ_per_mol": 139.3, "B3LYP-D4_symmetric_stretch_of_the_bonds_to_the_centre_cm⁻¹": 529, "symmetry_number": 8, "searched": {"relaxations by the learned potential": 1188, "constitutions ranked by DFT": 23, "forms that DFT began to relax": 36}, "B3LYP-D4_harmonic_wavenumbers_cm⁻¹": "135 221 258 262 265 276 280 292 330 474 529 594 596 870 925 928 935 3777 3778 3778 3782", "B3LYP-D4_atoms_Å": "Cu 0.000 0.000 0.000; O -0.740 1.465 0.825; O 0.742 -1.467 -0.821; O -1.410 -1.032 0.567; O 1.411 1.030 -0.564; H -0.123 2.192 0.643; H 0.117 -2.189 -0.651; H -1.985 -0.424 1.058; H 1.979 0.424 -1.066", "its_clusters_with_outer_waters": [{"hydrogen_bonds_given_to_the_outer_waters": 4, "hydrogen_bonds_taken_from_them": 8, "ωB97M-V_charge_on_them_e": -0.47, "B3LYP-D4_bonds_to_the_centre_Å": {"OH": [1.826, 1.838, 1.843, 1.848]}, "ωB97M-V_chemical_potential_less_that_with_no_outer_waters_kJ_per_mol": -2.4}, {"hydrogen_bonds_given_to_the_outer_waters": 1, "hydrogen_bonds_taken_from_them": 6, "ωB97M-V_charge_on_them_e": -0.43, "B3LYP-D4_bonds_to_the_centre_Å": {"OH": [1.83, 1.836, 1.837, 1.838]}, "ωB97M-V_chemical_potential_less_that_with_no_outer_waters_kJ_per_mol": -3.7}, {"hydrogen_bonds_given_to_the_outer_waters": 3, "hydrogen_bonds_taken_from_them": 7, "ωB97M-V_charge_on_them_e": -0.43, "B3LYP-D4_bonds_to_the_centre_Å": {"OH": [1.825, 1.83, 1.841, 1.847]}, "ωB97M-V_chemical_potential_less_that_with_no_outer_waters_kJ_per_mol": -0.9}], "the_first_cluster's_B3LYP-D4_atoms_Å": "Cu 0.000 0.000 0.000; O -0.503 1.272 1.211; O 0.495 -1.288 -1.229; O -1.499 -0.983 0.403; O 1.566 0.912 -0.335; H 0.143 2.013 1.253; H -0.298 -1.801 -1.480; H -2.087 -0.503 1.021; H 2.000 0.476 -1.095; O 0.931 3.646 1.706; H 1.718 3.359 2.224; H 1.254 3.771 0.786; O 1.580 3.520 -0.996; H 2.492 3.716 -1.258; H 1.568 2.542 -0.813; O -3.426 -0.131 2.410; H -2.669 0.018 3.033; H -3.886 -0.920 2.730; O -0.352 -3.063 1.802; H -0.817 -2.335 1.318; H 0.487 -3.174 1.298; O 2.534 -0.506 -2.750; H 3.272 -1.100 -2.544; H 1.743 -0.930 -2.328; O -2.113 -2.588 -1.626; H -2.079 -3.493 -1.282; H -2.072 -2.010 -0.820; O 1.963 -3.048 0.217; H 2.097 -3.839 -0.327; H 1.476 -2.411 -0.370; O 3.056 2.646 3.198; H 3.898 3.084 3.003; H 3.112 1.766 2.743; O -1.125 0.475 3.718; H -0.809 0.761 2.822; H -0.611 -0.343 3.915; O -3.039 2.195 0.779; H -3.485 1.485 1.275; H -2.089 1.933 0.860; O 0.325 -1.860 4.137; H -0.024 -2.401 4.860; H 0.085 -2.351 3.306; O 2.976 0.262 1.886; H 3.824 -0.116 1.609; H 2.502 0.488 1.042"}, {"species": "[Cu(OH)₄]²⁻", "spin": "doublet", "spins_tried": ["doublet"], "ωB97M-V_⟨S²⟩": 0.753, "coordination_number": 4, "shape": "square planar", "bonds_to_the_centre": [{"donor": "OH", "B3LYP-D4_lengths_Å": [1.972, 1.973, 1.973, 1.974], "ωB97M-V_bond_orders": [0.25, 0.25, 0.25, 0.25]}], "ωB97M-V_charges_e": {"Cu": 1.35, "OH, on average": -0.84}, "ωB97M-V_spin_on_the_centre": 0.69, "most_positive_proton": {"on": "O", "ωB97M-V_charge_e": 0.354, "B3LYP-D4_bond_length_Å": 0.968}, "ωB97M-V_levels_eV": {"highest filled": -8.172, "lowest empty": 0.916}, "ωB97M-V_dipole_D": 0.04, "ωB97M-V_SMD_solvation_energy_kJ_per_mol": -952.6, "B3LYP-D4_zero_point_energy_kJ_per_mol": 127.8, "B3LYP-D4_symmetric_stretch_of_the_bonds_to_the_centre_cm⁻¹": 432, "symmetry_number": 8, "searched": {"relaxations by the learned potential": 528, "constitutions ranked by DFT": 12, "forms that DFT began to relax": 18}, "B3LYP-D4_harmonic_wavenumbers_cm⁻¹": "40 188 191 199 209 226 256 260 292 296 426 428 432 646 681 683 686 3804 3807 3808 3810", "B3LYP-D4_atoms_Å": "Cu 0.000 0.000 0.000; O 1.636 -0.566 0.948; O 1.094 1.073 -1.241; O -1.636 0.597 -0.927; O -1.093 -1.098 1.222; H 1.340 -1.157 1.656; H 2.012 0.930 -0.972; H -1.337 1.185 -1.635; H -2.011 -0.966 0.946", "its_clusters_with_outer_waters": [{"hydrogen_bonds_given_to_the_outer_waters": 3, "hydrogen_bonds_taken_from_them": 8, "ωB97M-V_charge_on_them_e": -0.86, "B3LYP-D4_bonds_to_the_centre_Å": {"OH": [1.96, 1.962, 1.97, 1.975]}, "ωB97M-V_chemical_potential_less_that_with_no_outer_waters_kJ_per_mol": -66.4}, {"hydrogen_bonds_given_to_the_outer_waters": 2, "hydrogen_bonds_taken_from_them": 8, "ωB97M-V_charge_on_them_e": -0.84, "B3LYP-D4_bonds_to_the_centre_Å": {"OH": [1.956, 1.963, 1.964, 1.98]}, "ωB97M-V_chemical_potential_less_that_with_no_outer_waters_kJ_per_mol": -66.6}], "the_first_cluster's_B3LYP-D4_atoms_Å": "Cu 0.000 0.000 0.000; O 0.743 -1.816 0.172; O 1.211 0.384 -1.495; O -1.127 1.539 -0.513; O -0.894 -0.161 1.737; H 0.301 -2.268 0.909; H 1.980 -0.198 -1.431; H -0.612 2.133 -1.082; H -1.565 0.534 1.832; O -1.212 -2.668 2.417; H -1.166 -1.683 2.208; H -0.796 -2.756 3.287; O 1.034 2.861 -2.436; H 1.215 1.953 -2.064; H 0.632 2.666 -3.308; O 3.318 -1.698 0.211; H 2.302 -1.800 0.263; H 3.683 -2.418 0.745; O -0.102 1.891 -4.890; H -0.235 1.013 -4.450; H -0.996 2.222 -5.058; O 1.093 0.356 3.376; H 0.311 0.154 2.768; H 1.208 -0.442 3.912; O 3.108 0.015 -3.947; H 2.447 0.520 -3.446; H 3.168 -0.836 -3.448; O -0.359 -0.446 -3.460; H 0.266 -0.133 -2.734; H -1.253 -0.286 -3.079; O -2.730 0.223 -2.136; H -3.274 0.859 -2.623; H -2.164 0.779 -1.510; O 3.197 -2.361 -2.515; H 3.371 -2.130 -1.574; H 2.245 -2.625 -2.505; O -2.546 2.396 1.502; H -2.010 2.143 0.685; H -3.470 2.265 1.246; O 3.269 0.718 1.667; H 2.505 0.574 2.272; H 3.337 -0.119 1.156; O 0.473 -2.914 -2.243; H 0.100 -2.176 -2.770; H 0.517 -2.541 -1.312"}], "run_times": ["a search by a learned potential (OrbMol-v2, with a cheap continuum), with single points by B3LYP-D4 in C-PCM water in PySCF, 5 runs (3 to 9 atoms): 18 to 142 s each on 8 vCPUs (AMD EPYC, Intel Xeon).", "relaxation of the likeliest forms by B3LYP-D4 in C-PCM water, in PySCF, 10 runs (3 to 12 atoms): 17 to 1,189 s each on 4 vCPUs (AMD EPYC, Intel Xeon).", "a search by a learned potential (OrbMol-v2, with a cheap continuum), with single points and forces by B3LYP-D4 in C-PCM water in PySCF, 3 runs (12 to 15 atoms): 156 to 228 s each on 8 vCPUs (AMD EPYC).", "a search by a learned potential (OrbMol-v2, with a cheap continuum and a closed-shell stand-in for the centre), with single points by B3LYP-D4 in C-PCM water in PySCF, 3 runs (9 atoms): 51 to 110 s each on 8 vCPUs (AMD EPYC, Intel Xeon).", "a search by a learned potential (OrbMol-v2, with a cheap continuum and a closed-shell stand-in for the centre), with single points and forces by B3LYP-D4 in C-PCM water in PySCF, 3 runs (12 to 15 atoms): 171 to 216 s each on 8 vCPUs (AMD EPYC).", "relaxation of the likeliest forms by B3LYP-D4 in C-PCM water, in PySCF, 4 runs (12 to 15 atoms): 276 to 446 s each on 8 vCPUs (AMD EPYC).", "vibrations by B3LYP-D4 in C-PCM water, in PySCF, 4 runs (2 to 9 atoms): 5 to 162 s each on 4 vCPUs (AMD EPYC).", "def2-TZVPD single points in PySCF, in four functionals in SMD water, and in ωB97M-V also in C-PCM and a vacuum, 14 runs (2 to 12 atoms): 5 to 463 s each on 4 vCPUs (AMD EPYC, Intel Xeon).", "a search for forms with more bound waters by a learned potential (OrbMol-v2, with a cheap continuum), with single points by B3LYP-D4 in C-PCM water in PySCF, 2 runs (12 to 15 atoms): 42 to 54 s each on 8 vCPUs (AMD EPYC).", "a search of outer waters by a learned potential (OrbMol-v2, with a cheap continuum), 8 runs (45 to 48 atoms): 583 to 1,040 s each on 32 vCPUs (AMD EPYC).", "relaxation with outer waters by B3LYP-D4 in C-PCM water, in PySCF, 15 runs (45 to 48 atoms): 582 to 1,821 s each on 16 vCPUs (AMD EPYC, Intel Xeon).", "a search of outer waters by a learned potential (OrbMol-v2, with a cheap continuum), with a closed-shell stand-in for the centre, 7 runs (45 to 48 atoms): 498 to 1,121 s each on 32 vCPUs (AMD EPYC, Intel Xeon).", "vibrations with outer waters by B3LYP-D4 in C-PCM water, in PySCF, 7 runs (45 atoms): 1,143 to 2,221 s each on 32 vCPUs (AMD EPYC, Intel Xeon).", "def2-TZVPD single points in PySCF, in three functionals in SMD water, 7 runs (45 to 48 atoms): 919 to 1,416 s each on 16 vCPUs (AMD EPYC, Intel Xeon).", "relaxation by B3LYP-D4 in C-PCM water, in PySCF (2 atoms): 17 s on 4 vCPUs (AMD EPYC)."]}